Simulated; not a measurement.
{"formula": "Ni3Cu", "space_group": "R-3m", "property": "plasma frequency and Fermi velocity", "method": {"name": "r²SCAN", "program": "The DFT code and BoltzTraP2 26.3.1", "known_error": "In our tests on 28 metals, its plasma frequencies missed the measured ones by 13% in the median and were mostly too high, most of all in the magnets Fe and FeSn, at 1.7 and 2.6 times the measured."}, "notes": ["BoltzTraP2 interpolated the bands from 1340 irreducible k-points. The sums over the Fermi surface are at 300 K, without spin–orbit coupling. The plasma frequency is Drude's, unscreened. All electrons are taken to have one mean free path λ, which isn't calculated. Correlations that make electrons heavier are left out.", "These are the figures of the magnetic order that is given, and can change much with that order.", "The remaining notes are on the crystal's structure and ground state.", "r²SCAN can give a metal moments that are too large, or that the real one lacks, and can choose the wrong order."], "values": {"plasma_frequency_eV": 6.05, "rms_fermi_velocity_1e5_m_per_s": 3.86, "resistivity_times_mean_free_path_1e-16_ohm_m2": 6.39, "lowest_plasma_frequency_eV": 5.83, "highest_plasma_frequency_eV": 6.48, "resistivity_times_mean_free_path_along_best_axis_1e-16_ohm_m2": 5.45, "resistivity_times_mean_free_path_along_worst_axis_1e-16_ohm_m2": 6.99, "spin_polarisation_of_current_percent": 32}, "structure": {"cell": {"a": 7.865, "c": 2.408}, "sites": [["Ni", "9d", 0.5, 0, 0.5], ["Cu", "3b", 0, 0, 0.5]], "relaxed_in": "r²SCAN", "starting_structure": "a calculated one from the Alexandria database"}, "ground_state": {"method": "r²SCAN", "program": "dft", "energy_above_hull_meV_per_atom": 123, "magnetic_order": "ferromagnetic"}, "notes_on_the_results": {"notes": ["The plasma frequency is 5.83 eV in the ab plane and 6.48 along c, with a root mean square of 6.05.", "The resistivity times λ is 6.99 × 10⁻¹⁶ Ω m² in the ab plane and 5.45 along c, with a harmonic mean of 6.39.", "The mean plasma frequency is 4.92 eV for the majority spin and 3.53 eV for the minority spin, which add in squares. In these sums the two spins have 0.17 and 0.84 states per eV and atom, with root-mean-square velocities of 7.66 and 2.47 × 10⁵ m/s. With one relaxation time, the current's spin polarisation is 32%, in favour of the majority spin.", "The remaining notes are on the crystal's structure and ground state.", "The search of magnetic orders also led to another form, with space group C2/m and 10.78 Å³ per atom, which is 9 meV per atom lower.", "Another structure of this formula, one from Alexandria in space group R-3m too but with its atoms arranged differently, lies 98 meV per atom below the crystal."]}, "run_times": {"this_property": ["r²SCAN single point with band energies, 6 runs (4 atoms, 5,488 k-points, spin-polarised): from 18 s (bands at 226 k-points) to 47 s (bands at 568 k-points) on 16 vCPUs (Intel Xeon), summing to 2.7 min.", "BoltzTraP2, band interpolation and Boltzmann transport, 3 runs (4 atoms, 19 bands): from 37 s (1,340 irreducible k-points) to 44 s (568 irreducible k-points) on 4 vCPUs (AMD EPYC), summing to 2.1 min.", "Together these used 51 vCPU-minutes."]}}